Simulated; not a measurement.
{"formula": "YBi2NiO6", "space_group": "R3", "property": "piezoelectric response", "method": {"name": "r²SCAN+U (U = 2.4 eV on Ni), from the Berry phases and stresses of strained cells, the Born charges and the vibrations at Γ, at 0 K, with those charges from Berry phases, and with the electronic permittivity in HSE06, in its magnetic order", "program": "dft", "known_error": "In our tests of r²SCAN on three crystals like wurtzite, d₃₃ was 2 to 20% from the measured one, and a soft crystal's coefficients, or those whose electrons' and atoms' parts largely cancel, can be much further off; none of those tests was on a magnet."}, "notes": ["Perturbation theory here doesn't take r²SCAN with spin, so the electronic permittivity, on which k² and g rest in part, is HSE06's. In our tests HSE06's electronic permittivity was 5% below the measured one in MnO, and 7 to 25% below PBEsol+U's in four oxides.", "The coefficients are the independent ones of one domain, in Voigt's notation, with x along a and y in the plane of a and b. e is for a held strain, and d for a free crystal. Both change sign in the inverted crystal.", "The values leave out spin–orbit coupling.", "The remaining notes are on the crystal's structure and ground state.", "In our tests on oxides of divalent Mn or Ni, the gap in r²SCAN with a U was mostly too narrow, by up to 1.8 eV.", "r²SCAN+U can choose the wrong magnetic order, or give one to a crystal that really has none."], "caution": "The crystal's structure or ground state is in some doubt; see the notes after the results.", "structure": {"cell": {"a": 5.719, "c": 14.776}, "sites": [["Y", "3a", 0, 0, 0], ["Bi", "3a", 0, 0, 0.2144], ["Bi", "3a", 0, 0, 0.7256], ["Ni", "3a", 0, 0, 0.5113], ["O", "9b", 0.0155, 0.726, 0.6058], ["O", "9b", 0.0207, 0.4038, 0.778]], "relaxed_in": "r²SCAN+U (U = 2.4 eV on Ni)", "starting_structure": "a calculated one from the Alexandria database"}, "values": {"largest_longitudinal_e_C_per_m2": 2.35, "largest_longitudinal_d_pC_per_N": 28.8, "largest_shear_d_pC_per_N": 56.7, "size_of_hydrostatic_d_pC_per_N": 6.3, "largest_longitudinal_g_mV_m_per_N": 60.0, "largest_thickness_coupling_k2_percent": 7.6, "largest_shear_thickness_coupling_k2_percent": 17.0, "largest_clamped_film_e31f_C_per_m2": 3.19, "largest_harvesting_figure_GPa": 25.8, "e_C_per_m2": {"e11": -1.48, "e14": -0.96, "e15": -0.76, "e22": -0.84, "e31": -1.53, "e33": -0.19}, "d_pC_per_N": {"d11": -23.8, "d14": -22.3, "d15": -13.0, "d22": -12.1, "d31": -6.5, "d33": 6.7}, "elastic_constants_GPa": {"C11": 195, "C12": 130, "C13": 86.9, "C33": 140, "C44": 49.8, "C14": -3.5, "C15": 0.6}}, "ground_state": {"method": "r²SCAN+U", "program": "dft", "energy_above_hull_meV_per_atom": 143, "magnetic_order": "antiferromagnetic", "kind_of_order_is_decided_in_this_method": false}, "notes_on_the_results": {"notes": ["The longitudinal e is largest in size along (x, y, z) = (−0.32, 0.87, 0.38), at −2.35 C/m². Of that, −0.03 comes from the electrons with the atoms held, and −2.32 from the atoms' shifts.", "A plate's most nearly longitudinal thickness vibration has a coupling k² of up to 7.6%, with the plate's normal along (x, y, z) = (−0.30, 0.84, 0.45). Along it, the static permittivity with the cell held is 39.1, and the stiffness against stretching is 193 GPa. A shear thickness vibration's k² is up to 17.0%, with the normal along (x, y, z) = (0.09, 0.85, 0.52). Its motion is along (x, y, z) = (1.00, −0.05, 0.01), with an e of 1.56 C/m² in size and a stiffness at zero field of 34.8 GPa. The static permittivity along that normal is 38.2.", "In a film that its substrate holds in the plane, the transverse coefficient e₃₁,f, which is the charge on its faces for a stretch in the plane, is up to 3.19 C/m² in size, with the film's normal along (x, y, z) = (−0.36, 0.93, 0.08). With that normal, e₃₁,f is +3.19 C/m² for a stretch along (x, y, z) = (0.87, 0.30, 0.39), against +0.47 for one across that. Of the +3.19, +0.18 comes from the electrons with the atoms held, and +3.01 from the atoms' shifts, to which the vibration at 89 cm⁻¹ (77% Bi and 14% O, by kinetic energy) gives +1.74. The harvesting figure e₃₁,f²/ε is up to 25.8 GPa, with the normal along (x, y, z) = (−0.36, 0.93, 0.11), where the film's relative permittivity is 44.6.", "In size, the largest longitudinal d is 28.8 pC/N, along (x, y, z) = (−0.35, 0.91, 0.21). The largest voltage coefficient g of a plate with electrodes on its faces, which is d over the free crystal's permittivity, both along its normal, is 60.0 mV m/N, along (x, y, z) = (−0.35, 0.90, 0.27). The largest shear coefficient of any cut is 56.7 pC/N in size, with the field along (x, y, z) = (0.16, 0.97, 0.17), and the shear in a plane that contains the field. The hydrostatic coefficient, which is the polarisation that an equal pressure on all sides gives, is 6.3 pC/N in size. For a field along the polar axis, in whichever sense gives the larger result, the least of the three principal strain coefficients is −6.5 pC/N.", "For comparison, the crystal was relaxed again and calculated wholly in PBEsol, with a U of 6.2 eV on Ni. Its volume there is 0.7% smaller. Its gap on the k-mesh is then 0.19 eV. That gives a largest longitudinal e of 1.56 C/m² and d of 15.5 pC/N. That relaxation, and any run in PBEsol with phonons or Berry phases, count in this record's times, but not in its values.", "The remaining notes are on the crystal's structure and ground state.", "The magnetic order is undecided, since the lowest states are too close to rank with confidence.", "The gap depends on the order: in r²SCAN+U and on the same k-points, another state, with a net moment of 3.0 μB per formula unit, has a gap that is 0.06 eV narrower."]}, "run_times": {"this_property": ["r²SCAN+U finite-difference Γ-point phonons with their ground state (20 atoms, 196 k-points, spin-polarised): 44 min on 16 vCPUs (Intel Xeon).", "r²SCAN+U single point with Berry-phase polarisation, 26 runs (20 atoms, spin-polarised): from 85 s (7×7×7 k-mesh) to 4.9 min (8×8×8 k-mesh) on 16 vCPUs (Intel Xeon), summing to 77 min.", "HSE06 single point (20 atoms, 32 k-points, spin-polarised): 4.6 min on 16 vCPUs (Intel Xeon).", "HSE06 DFPT permittivity and Born charges with their ground state (20 atoms, 32 k-points, further k-points of its own for the field's response, spin-polarised): 9.4 min on 32 vCPUs (Intel Xeon).", "PBEsol+U single point, 4 runs (20 atoms, spin-polarised): from 7 s (25 k-points, light settings) to 18 s (32 k-points) on 4 vCPUs (Intel Xeon), summing to 50 s.", "PBEsol+U single point, 2 runs (20 atoms, spin-polarised): 22 s (196 k-points) and 30 s (200 k-points) on 16 vCPUs (Intel Xeon).", "PBEsol+U search for the lowest filling of the orbitals, 2 runs (20 atoms, 16 k-points, spin-polarised, light settings): 15 to 45 s each on 4 vCPUs (Intel Xeon).", "PBEsol+U relaxation (20 atoms, 64 k-points, spin-polarised, 8 steps): 19 s on 16 vCPUs (Intel Xeon).", "PBEsol+U single point with band energies, 2 runs (20 atoms, 196 k-points, spin-polarised): 48 s (bands at 99 k-points) and 57 s (bands at 41 k-points) on 16 vCPUs (Intel Xeon).", "PBEsol+U DFPT Γ-point phonons, permittivity and Born charges with their ground state (20 atoms, 196 k-points, further k-points of its own for the field's response, spin-polarised): 14 min on 16 vCPUs (Intel Xeon).", "PBEsol+U single point with Berry-phase polarisation, 5 runs (20 atoms, 8×8×8 k-mesh, spin-polarised): 70 s to 4.0 min each on 16 vCPUs (Intel Xeon), summing to 15 min.", "Together these used 47 vCPU-hours."]}}